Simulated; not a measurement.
{"formula": "Sr4Al6WO16", "space_group": "I-43m", "property": "infrared spectrum", "method": {"name": "r²SCAN, from the harmonic vibrations at Γ and the Born charges", "program": "dft", "known_error": "In our tests of r²SCAN on 200 measured infrared and Raman lines of 41 crystals, half of the frequencies were within 1.6% and nine in ten within 7%, soft ones worst, but no intensity was compared with a measurement."}, "notes": ["By symmetry, the optical modes are 4A1 + 6E, seen in Raman spectra alone; 12T2, seen in both Raman and infrared spectra; and 2A2 + 8T1, seen in neither.", "Only a few kinds of bond are examined in naming a mode's motion, so it may also stretch others.", "The lines are at their harmonic, transverse frequencies, and a negative one is imaginary. Stability away from Γ wasn't calculated. Intensities are areas, averaged over directions and for a mole of the formula as it's written. A relative one has the largest as 100, and is null where symmetry forbids the line. Only the main shares of the kinetic energy are given.", "The values leave out spin–orbit coupling.", "The remaining notes are on the crystal's structure and ground state.", "In a wide-gap oxide of Ti, V, Nb, Ta, Mo or W, the gap in r²SCAN is typically 0 to 15% below the measured edge of absorption, by our tests."], "caution": "Some of these results are doubtful; see the notes after them.", "values": {"infrared_active_lines": 12, "strongest_line_cm-1": null, "as_calculated_for_the_unstable_structure": {"strongest_line_cm-1": 880, "its_intensity_km_per_mol": 8656, "total_intensity_km_per_mol": 15659, "highest_polar_longitudinal_frequency_cm-1": 968, "lines": [{"frequency_cm-1": -69, "symmetry": "T1", "relative_intensity": null, "raman_active": false, "kinetic_energy": "O 95%"}, {"frequency_cm-1": 61, "symmetry": "T2", "relative_intensity": 0, "raman_active": true, "kinetic_energy": "W 39%, Sr 27%, O 23%"}, {"frequency_cm-1": 96, "symmetry": "A1", "relative_intensity": null, "raman_active": true, "kinetic_energy": "O 56%, Sr 44%"}, {"frequency_cm-1": 115, "symmetry": "E", "relative_intensity": null, "raman_active": true, "kinetic_energy": "Sr 100%"}, {"frequency_cm-1": 128, "symmetry": "T1", "relative_intensity": null, "raman_active": false, "kinetic_energy": "O 70%, Al 21%"}, {"frequency_cm-1": 134, "symmetry": "T2", "relative_intensity": 0, "raman_active": true, "kinetic_energy": "Sr 49%, O 43%"}, {"frequency_cm-1": 139, "symmetry": "A1", "relative_intensity": null, "raman_active": true, "kinetic_energy": "Sr 56%, O 44%"}, {"frequency_cm-1": 144, "symmetry": "T1", "relative_intensity": null, "raman_active": false, "kinetic_energy": "Sr 80%"}, {"frequency_cm-1": 146, "symmetry": "T2", "relative_intensity": 15, "raman_active": true, "kinetic_energy": "Sr 59%, O 24%"}, {"frequency_cm-1": 157, "symmetry": "T2", "relative_intensity": 2, "raman_active": true, "kinetic_energy": "O 61%, Sr 23%"}, {"frequency_cm-1": 192, "symmetry": "A2", "relative_intensity": null, "raman_active": false, "kinetic_energy": "Al 77%, O 23%"}, {"frequency_cm-1": 234, "symmetry": "T1", "relative_intensity": null, "raman_active": false, "kinetic_energy": "O 82%"}, {"frequency_cm-1": 292, "symmetry": "T2", "relative_intensity": 0, "raman_active": true, "kinetic_energy": "O 98%"}, {"frequency_cm-1": 297, "symmetry": "E", "relative_intensity": null, "raman_active": true, "kinetic_energy": "O 100%"}, {"frequency_cm-1": 299, "symmetry": "T2", "relative_intensity": 2, "raman_active": true, "kinetic_energy": "O 79%, W 17%"}, {"frequency_cm-1": 329, "symmetry": "E", "relative_intensity": null, "raman_active": true, "kinetic_energy": "O 100%"}, {"frequency_cm-1": 370, "symmetry": "T2", "relative_intensity": 2, "raman_active": true, "kinetic_energy": "O 91%"}, {"frequency_cm-1": 373, "symmetry": "A1", "relative_intensity": null, "raman_active": true, "kinetic_energy": "O 100%"}, {"frequency_cm-1": 377, "symmetry": "T1", "relative_intensity": null, "raman_active": false, "kinetic_energy": "Al 51%, O 49%"}, {"frequency_cm-1": 378, "symmetry": "T2", "relative_intensity": 32, "raman_active": true, "kinetic_energy": "O 56%, Al 43%"}, {"frequency_cm-1": 401, "symmetry": "E", "relative_intensity": null, "raman_active": true, "kinetic_energy": "O 95%"}, {"frequency_cm-1": 481, "symmetry": "E", "relative_intensity": null, "raman_active": true, "kinetic_energy": "Al 85%, O 15%"}, {"frequency_cm-1": 506, "symmetry": "T1", "relative_intensity": null, "raman_active": false, "kinetic_energy": "Al 65%, O 35%"}, {"frequency_cm-1": 606, "symmetry": "T2", "relative_intensity": 16, "raman_active": true, "kinetic_energy": "Al 84%, O 15%"}, {"frequency_cm-1": 665, "symmetry": "T2", "relative_intensity": 0, "raman_active": true, "kinetic_energy": "Al 81%, O 19%", "motion": "stretches Al–O"}, {"frequency_cm-1": 839, "symmetry": "A2", "relative_intensity": null, "raman_active": false, "kinetic_energy": "O 77%, Al 23%", "motion": "stretches Al–O"}, {"frequency_cm-1": 880, "symmetry": "T2", "relative_intensity": 100, "raman_active": true, "kinetic_energy": "O 76%, Al 23%", "motion": "stretches Al–O"}, {"frequency_cm-1": 883, "symmetry": "T2", "relative_intensity": 11, "raman_active": true, "kinetic_energy": "O 88%", "motion": "stretches W–O"}, {"frequency_cm-1": 913, "symmetry": "T1", "relative_intensity": null, "raman_active": false, "kinetic_energy": "O 75%, Al 25%", "motion": "stretches Al–O"}, {"frequency_cm-1": 938, "symmetry": "E", "relative_intensity": null, "raman_active": true, "kinetic_energy": "O 90%", "motion": "stretches Al–O"}, {"frequency_cm-1": 963, "symmetry": "T1", "relative_intensity": null, "raman_active": false, "kinetic_energy": "O 80%, Al 20%", "motion": "stretches Al–O"}, {"frequency_cm-1": 997, "symmetry": "A1", "relative_intensity": null, "raman_active": true, "kinetic_energy": "O 100%", "motion": "stretches W–O"}]}}, "structure": {"cell": {"a": 9.533}, "sites": [["Sr", "8c", 0.2469, 0.2469, 0.2469], ["Al", "12d", 0.25, 0.5, 0], ["W", "2a", 0, 0, 0], ["O", "8c", 0.3927, 0.3927, 0.3927], ["O", "24g", 0.1583, 0.1583, 0.4965]], "relaxed_in": "r²SCAN", "starting_structure": "a calculated one from the Materials Project"}, "ground_state": {"method": "r²SCAN", "program": "dft", "energy_above_hull_meV_per_atom": 22, "magnetic_order": "none"}, "notes_on_the_results": {"notes": ["No line or strength counts as a value, since the structure is unstable.", "The Born charges, as means over directions and each element's atoms, are 2.49 for Sr, 2.47 for Al, 3.47 for W and −1.77 for O. A line's dipole needn't follow from the mean Born charges, since their principal values run from −3.27 to −0.69 for O. A flat surface's strongest phonon polariton, at which the permittivity is −1, lies at 943 cm⁻¹.", "An imaginary frequency means that in r²SCAN the crystal would distort along that vibration. Moving the atoms along the vibration at 69i cm⁻¹ would lower the space group to I-4, R3 or Cm, or further, depending on how its components are combined."]}, "run_times": {"this_property": ["r²SCAN DFPT Γ-point phonons, permittivity and Born charges with their ground state (27 atoms, 3×3×3 k-mesh, further k-points of its own for the field's response): 86 s on 16 vCPUs (AMD EPYC)."]}}